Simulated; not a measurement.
{"what": "Modifying a surface, as before an etch: N replaced by 3 F, on GaN(0001), with three F for every four top Ga atoms", "coverage": "4 exchanges in the cell, which is 3.8 per nm², or 1/3 for each (1×1) cell of the unreconstructed face", "series": "The coverage changes, through 1, 2, 3, 4 and 6 in the cell.", "method": "Plane-wave PAW DFT in our DFT code, with a smooth cutoff centred on 570 eV, a Γ-centred 2×2 mesh, a dipole correction, and Gaussian smearing of 0.02 eV, extrapolated to zero. Slabs and gases were relaxed in r²SCAN+rVV10. RPBE, rev-vdW-DF2 and HSE06 are single points on the r²SCAN+rVV10 structures and lattice, and of those only rev-vdW-DF2 has dispersion. The cell keeps the untreated lattice, so a modified layer can be strained. Energies have no zero-point, thermal or spin–orbit terms, and none is a barrier. Each slab's energy had a search for lower electronic states, spin-polarised ones included (a lighter one in HSE06). Each gas is the lowest of a few shapes, in each functional's own lowest spin, which needn't be the measured ground state.", "starting_surface": "Ga₄₈F₉H₉N₄₈, over 104.9 Å². The slab was cut from the bulk crystal, with 4 bilayers, and H on three in four of the back's N atoms, which fills its bands. The lowest 2 bilayers and those H are held. The top's arrangement is the lowest in DFT of several that annealing with the learned potential PET-MAD-S proposed. The slab is undoped, so the field of the crystal's spontaneous polarisation isn't screened by carriers. In the pattern that was calculated for this cell, two F in three lean into uneven bridges.", "search": "Basin hopping with short anneals, on the learned potentials PET-MAD-XS and PET-MAD-S (1.6), which have no spin, tried 10,345 structures, with the added atoms on the surface, in its bonds and beneath it. From the lowest, 200 more were tried on another learned potential. The lowest structures on like materials were also tried here, first on a learned potential. The surface's own atoms could move, but none was added or lost beyond the exchange, which fixes only the net composition. A structure didn't count if a molecule had come off, if two like added atoms had bonded, if one lay among the held atoms, or if it stood over 6 Å above the starting top. DFT calculated 19 of them and relaxed 5, with PET-MAD-S choosing the optimiser's steps. The lowest in this cell needn't be the real surface's form, nor one that it can reach.", "known_errors": "This surface's values haven't been checked against measurements. On elemental metals, r²SCAN+rVV10 overbound 14 measured adatoms by a mean 12% of their bonds (0.41 eV), and RPBE erred by 5%. Against nine measured enthalpies of reactions among main-group gases, the bare electronic energies were off by a mean 2% (0.16 eV) in r²SCAN+rVV10, 8% in RPBE, 5% in rev-vdW-DF2 and 2% in HSE06. Against four of tungsten's fluorides, which also lack spin–orbit coupling, r²SCAN+rVV10 overbound by a mean 7% (0.9 eV). Removal energies haven't been checked against measurements, and aren't etch rates. They can jump by several eV between coverages, with how well the hole heals. Of about 1,600 whose remaining atoms another calculation also reached, a fifth were over 10% lower with the rest in its lowest known form. RPBE's removal energies can be far below the others'. In one test each on Si, TiN and HfO₂, relaxing the slabs in RPBE at its own volume raised them by 1, 5 and 19% (up to 0.65 eV), which closed under a fifth of that difference. A second search, twice as hard and from another seed, ended over 0.05 eV a cell above or below the first in 3 of 78 plain overlayers, and in 33 of 76 rebuilt layers. Those 33 differed by a median 3% of the mean reaction energy (0.04 eV), and four by over 10%. On the same structures and one k-point, VASP differed from our DFT code by a mean 0.7% in both 173 reaction energies (0.01 eV) and 100 removal energies (0.03 eV). Lower structures can still have been missed. A rebuilt layer's shift of levels depends on the structure that its search ended in, which all the methods share. In 76 such layers a second search moved it by a mean 22% (0.24 eV) in r²SCAN+rVV10, and by up to 2 eV, with a change of sign. It moved 78 plain overlayers' shifts by a mean 4%, and seven of those by 0.05 to 0.5 eV.", "lowest_structure_in_r²SCAN+rVV10": "Back bonds broken in the cell, besides those of the atoms that were exchanged: 2 (2 of them to the starting surface's bridging OH, NHₓ or F). Added atoms that lie beneath a neighbour: 7. Atoms other than H, N, O, S and halogens that lie over 1.2 Å from the starting places that they best match: 1 Ga (up to 6.2 Å; 1 lifted by over 1.5 Å, and at most 2.8). New bonds among the surface's own atoms: 4 Ga–F.", "reaction_energies_eV (negative is downhill)": [{"reaction": "N(surface) + 3 HF(g) → 3 F(surface) + NH₃(g)", "mean_from_the_starting_surface": {"r²SCAN+rVV10": -2.95, "RPBE": -1.54, "rev-vdW-DF2": -2.22, "HSE06": -2.23}, "methods_on_its_sign": "they agree", "mean_from_3_to_4_in_the_cell": {"r²SCAN+rVV10": -2.62, "RPBE": -0.67, "rev-vdW-DF2": -1.69, "HSE06": -1.83}}, {"reaction": "N(surface) + 3/2 F₂(g) → 3 F(surface) + 1/2 N₂(g)", "mean_from_the_starting_surface": {"r²SCAN+rVV10": -10.4, "RPBE": -8.83, "rev-vdW-DF2": -9.51, "HSE06": -9.85}, "methods_on_its_sign": "they agree"}], "taking_off_an_atom": {"about": "The energy to take one atom of the surface into the gas, alone or with ligands from within 5 Å. PET-MAD-S ranked up to 12 unlike atoms that have enough within that reach, mostly with only their own and the nearest others, and DFT relaxed what the easiest of those left behind. That had no further search, so each value is an upper bound on its reaction's energy in this cell. A lone atom was taken from a modified site. Bonds and moves are net changes, since a like atom can drop into the hole. Only these products were tried.", "from_this_surface": [{"leaves_as": "GaF₃(g)", "its_unpaired_electrons_in_r²SCAN+rVV10": 0, "energy_eV": {"r²SCAN+rVV10": 3.03, "RPBE": 0.82, "rev-vdW-DF2": 2.12, "HSE06": 2.2}, "methods_on_the_sign": "they agree", "bonds_cut": {"Ga–F": 4}, "net_bonds_gained_by_the_rest": {"Ga–F": 1}, "its_ligands": "It had 3 of its 3 ligands already.", "atoms_tried": 9, "largest_move_of_the_rest_Å": 1.04}]}, "the_modified_layer": {"about": "All in r²SCAN+rVV10, as means over each group. For the surface's own atoms, two numbers are the values before and after the modification. Bonds are judged by distance. A back bond joins two of the starting surface's atoms, other than H and terminal groups, and counts as broken once it's 25% longer or another atom has gone into it. ICOHP (more negative for a stronger covalent bond, and not a bond energy) and the bond order ICOBI come from our DFT code's own, still provisional projection, and compare only between bonds of the same elements. Bader's charges are left out where their basins are in doubt. Löwdin's depend on the projection, and show only trends. The starting surface already has atoms like the added ones, so which count as added, here and in the structure, goes only by matching their places, and differs from the net change. That also counts any contact that has only slipped across our limit for a bond, with hardly a move.", "added_atoms": [{"atoms": "6 F, bonded to 2 Ga, with at least one of those over 0.6 Å above it", "height_over_those_Å": 0.3, "Bader_charge_e": -0.77, "Löwdin_charge_e": -0.43, "F–Ga": {"length_Å": 1.935, "range_Å": [1.83, 2.12], "ICOHP_eV": -4.32, "ICOBI": 0.37}}, {"atoms": "4 F, bonded to 2 Ga", "height_over_those_Å": 0.82, "Bader_charge_e": -0.73, "Löwdin_charge_e": -0.42, "F–Ga": {"length_Å": 1.936, "range_Å": [1.81, 2.18], "ICOHP_eV": -4.62, "ICOBI": 0.4}}, {"atoms": "1 F, bonded to 3 Ga, with at least one of those over 0.6 Å above it", "height_over_those_Å": -0.08, "Bader_charge_e": -0.8, "Löwdin_charge_e": -0.42, "F–Ga": {"length_Å": 2.075, "range_Å": [1.93, 2.23], "ICOHP_eV": -3.06, "ICOBI": 0.26}}, {"atoms": "1 F, bonded to 1 Ga", "height_over_those_Å": 1.68, "Bader_charge_e": -0.69, "Löwdin_charge_e": -0.47, "F–Ga": {"length_Å": 1.708, "ICOHP_eV": -7.75, "ICOBI": 0.77}}], "net_change_in_the_count_of_F_atoms, by_their_bonds_to_atoms_other_than_H": {"F with 1": -2, "F with 2": 12, "F with 3": 2}, "lowest_and_highest_added_atom_over_the_starting_top_Å": [-2.93, 2.75], "mean_distance_to_the_nearest_like_added_atom_Å": {"F": 2.67}, "the_surface's_atoms": [{"atoms": "8 Ga, bonded to 1 F of the added atoms", "rise_Å": 0.12, "Bader_charge_e": [1.74, 1.84], "change_of_Löwdin_charge_e": 0.08, "back_bonds_an_atom": {"before": 4.2, "kept": 3.1, "broken": 0.2, "lost_in_the_exchange": 0.9, "new": {"F": 0.1}}, "kept_back_bonds": {"to": "F, N", "length_Å": [1.979, 1.948], "ICOHP_eV": [-5.13, -5.52], "ICOBI": [0.588, 0.618]}}, {"atoms": "3 Ga, bonded to 2 F of the added atoms", "rise_Å": 0.16, "Bader_charge_e": [1.75, 1.94], "change_of_Löwdin_charge_e": 0.15, "back_bonds_an_atom": {"before": 4.0, "kept": 3.0, "lost_in_the_exchange": 1.0, "new": {"F": 0.7}}, "kept_back_bonds": {"to": "F, N", "length_Å": [1.939, 1.973], "ICOHP_eV": [-5.4, -4.99], "ICOBI": [0.601, 0.543]}}, {"atoms": "1 Ga, bonded to 3 F of the added atoms", "rise_Å": 0.23, "Bader_charge_e": [1.78, 2.0], "change_of_Löwdin_charge_e": 0.15, "back_bonds_an_atom": {"before": 3.0, "kept": 2.0, "lost_in_the_exchange": 1.0}, "kept_back_bonds": {"to": "N", "length_Å": [1.968, 1.986], "ICOHP_eV": [-5.46, -5.24], "ICOBI": [0.64, 0.595]}}, {"atoms": "1 lifted Ga, bonded to 3 F of the added atoms", "rise_Å": 2.82, "Bader_charge_e": [1.78, 2.18], "change_of_Löwdin_charge_e": 0.46, "back_bonds_an_atom": {"before": 3.0, "kept": 0.0, "lost_in_the_exchange": 3.0}}, {"atoms": "1 Ga, bonded to 4 F of the added atoms", "rise_Å": 0.21, "Bader_charge_e": [1.78, 2.08], "change_of_Löwdin_charge_e": 0.24, "back_bonds_an_atom": {"before": 3.0, "kept": 1.0, "lost_in_the_exchange": 2.0}, "kept_back_bonds": {"to": "N", "length_Å": [1.97, 1.951], "ICOHP_eV": [-5.45, -5.73], "ICOBI": [0.64, 0.66]}}], "broken_back_bonds_in_the_cell": 2}, "levels_eV": {"about": "The edges are the highest filled and lowest empty levels on the mesh, from the vacuum over the top face. The whole slab's are often states of its untreated back, so the upper half's take only levels with a third or more of their weight above about the starting slab's middle, and can jump by 1 eV or more as a level crosses that share. They are a thin slab's, which may be surface states, and aren't the bulk's ionisation energy or electron affinity.", "edges": {"r²SCAN+rVV10": {"before": {"whole_slab": [-8.38, -5.87], "upper_half": [-8.38, -5.87]}, "after": {"whole_slab": [-8.32, -5.78], "upper_half": [-8.32, -4.92]}}, "HSE06": {"before": {"whole_slab": [-8.98, -5.65], "upper_half": [-8.98, -4.97]}, "after": {"whole_slab": [-8.99, -5.66], "upper_half": [-8.99, -4.84]}}}, "rise_of_the_vacuum_level_over_the_held_atoms'_potential": {"r²SCAN+rVV10": 0.0, "RPBE": -0.02, "rev-vdW-DF2": -0.03, "HSE06": 0.07}}, "other_structures": {"others_that_r²SCAN+rVV10_relaxed_to_within_0.01_to_0.2_eV_a_cell": 0}, "structure": {"about": "Relaxed in r²SCAN+rVV10, in Cartesian Å, and without its 57 deepest atoms.", "cell": [[11.006, 0.0, 0.0], [-5.503, 9.531, 0.0], [0.0, 0.0, 31.0]], "added": ["F 5.71 6.05 15.93", "F 4.66 4.82 13.22", "F 7.28 6.35 13.19", "F 2.52 7.50 12.65", "F -0.31 9.52 12.61", "F 8.40 2.11 12.55", "F 10.04 0.05 12.44", "F 0.66 7.86 10.54", "F -1.53 3.57 10.54", "F 6.15 1.50 10.49", "F 3.25 8.61 10.37", "F 8.81 1.38 10.24"], "others": ["Ga 5.86 5.78 14.25", "F 6.88 4.13 14.13", "F 5.02 7.29 13.42", "F 2.22 4.54 12.91", "F 0.01 2.94 12.76", "F -2.03 4.55 12.74", "F -2.80 8.53 12.74", "F 2.72 1.70 12.72", "F -0.19 6.70 12.69", "F 5.67 2.53 12.64", "Ga 7.28 3.55 12.39", "Ga 2.07 6.03 11.69", "Ga 4.45 7.78 11.66", "Ga -0.91 1.74 11.64", "Ga -1.13 8.13 11.64", "Ga 4.41 1.50 11.59", "Ga 1.78 3.12 11.58", "Ga -0.79 5.22 11.54", "Ga -3.69 9.53 11.33", "Ga 4.65 4.57 11.32", "Ga -3.71 6.45 11.30", "N 6.55 4.67 10.94", "N 3.78 6.16 10.79", "N 6.25 7.96 10.78", "N 0.90 4.82 10.78", "N 3.63 3.11 10.75", "N 0.81 1.56 10.75", "N -1.90 6.53 10.73", "N 3.59 0.05 10.60", "Ga 6.46 4.72 8.89", "Ga 3.69 6.35 8.86", "Ga 0.91 4.78 8.85", "Ga 3.65 3.16 8.83", "Ga 0.92 1.59 8.82", "Ga 6.36 7.95 8.82", "Ga -1.84 6.40 8.81", "Ga 9.13 0.02 8.75", "Ga 3.66 0.01 8.75", "Ga 0.91 7.94 8.69", "Ga 6.39 1.58 8.68", "Ga -1.80 3.16 8.67", "N 7.31 6.34 8.18", "N 4.63 4.75 8.18", "N 7.36 3.16 8.17", "N 1.85 6.36 8.17", "N 1.82 3.19 8.16", "N -0.92 4.79 8.14", "N -3.69 9.52 8.13", "N 4.56 7.95 8.13", "N 1.81 9.53 8.13", "N -0.91 7.95 8.11", "N 4.57 1.60 8.10", "N -0.89 1.58 8.10"]}, "run_times": ["r²SCAN+rVV10 relaxation of the starting surface in our DFT code, with other functionals' single points (114 atoms): 426 s on 16 vCPUs (AMD EPYC).", "r²SCAN+rVV10 relaxations of a gas in our DFT code, with other functionals' single points, 5 runs (2 to 4 atoms): 56 to 1,851 s each on 8 vCPUs (AMD EPYC, Intel Xeon).", "r²SCAN+rVV10 relaxations with the treatment undone, in our DFT code (114 atoms): 731 s on 16 vCPUs (Intel Xeon).", "HSE06 single points in our DFT code, from r²SCAN+rVV10's states, 2 runs (114 to 122 atoms): 50 to 69 s each on one H100.", "basin hopping on the learned potentials PET-MAD-XS and PET-MAD-S (1.6), 2 runs (122 atoms): 2,902 to 2,910 s each on 16 vCPUs (AMD EPYC, Intel Xeon).", "random changes to structures, with no calculation: 15 s on 4 vCPUs (Intel Xeon).", "relaxations with a learned potential, and not DFT, 2 runs (122 atoms): 1 to 27 s each on one shared H100.", "r²SCAN+rVV10 relaxations of a coverage's candidates in our DFT code, with other functionals' single points (122 atoms): 1,771 s on 16 vCPUs (AMD EPYC).", "r²SCAN+rVV10 relaxations of the surfaces that products leave behind, in our DFT code, with other functionals' single points (118 atoms): 1,010 s on 16 vCPUs (Intel Xeon)."]}